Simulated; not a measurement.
{"formula": "Ba3YIn4", "space_group": "P4/mmm", "property": "electric field gradients and quadrupole couplings", "method": {"name": "r²SCAN", "program": "dft", "known_error": "These runs use the DFT code's usual PAW data, as the ground state did."}, "notes": ["The gradients are for atoms at rest. Vzz is the tensor's principal value of largest size. A coupling is the size of eQVzz/h, for the isotope's tabulated quadrupole moment Q (Stone, IAEA, INDC(NDS)-0833, 2021). A site's number counts its element's sites in the structure's order.", "Spin–orbit coupling is left out, which can move the gradients at and beside In. In our tests it moved some heavy elements' by next to nothing, and Bi's in Bi₂Se₃ by over half.", "The gradients are those of the magnetic state, whose order, uneven filling of the orbitals or slight distortion can give a site a gradient or an asymmetry that the structure's symmetry forbids. Where it makes a site's atoms differ, the largest is given. An NQR line leaves out the hyperfine field of that order, which would split it."], "caution": "Some of these results are doubtful; see the notes after them.", "structure": {"cell": {"a": 4.067, "c": 17.039}, "sites": [["Ba", "1a", 0, 0, 0], ["Ba", "2g", 0, 0, 0.2659], ["Y", "1b", 0, 0, 0.5], ["In", "2h", 0.5, 0.5, 0.1305], ["In", "2h", 0.5, 0.5, 0.4059]], "relaxed_in": "r²SCAN", "starting_structure": "a calculated one from the Alexandria database"}, "values": {"sites": {"Ba1": {"Vzz_1e21_V_per_m2": -2.21, "asymmetry": 0.0, "isotope": "137Ba", "quadrupole_coupling_size_MHz": 12.6, "highest_NQR_line_MHz": 6.3}, "Ba2": {"Vzz_1e21_V_per_m2": -6.39, "asymmetry": 0.0, "isotope": "137Ba", "quadrupole_coupling_size_MHz": 36.4, "highest_NQR_line_MHz": 18.2}, "Y": {"Vzz_1e21_V_per_m2": 5.73, "asymmetry": 0.0}, "In1": {"Vzz_1e21_V_per_m2": -3.61, "asymmetry": 0.0, "Vzz_axis": "along c", "isotope": "115In", "quadrupole_coupling_size_MHz": 67.3, "highest_NQR_line_MHz": 11.2}, "In2": {"Vzz_1e21_V_per_m2": -0.43, "asymmetry": 0.0, "Vzz_axis": "along c (towards a neighbouring In)", "isotope": "115In", "quadrupole_coupling_size_MHz": 8.05, "highest_NQR_line_MHz": 1.34}}}, "ground_state": {"method": "r²SCAN", "program": "dft", "energy_above_hull_meV_per_atom": 56, "magnetic_order": "antiferromagnetic", "kind_of_order_is_decided_in_this_method": false}, "notes_on_the_results": {"notes": ["At In1, a coarser mesh of k-points changes the gradient by 11%.", "By Löwdin's projections in the DFT code, In1's p orbital along the axis of Vzz holds 0.70 electrons, and the two across it 0.65 each on average; In2's p orbital along the axis of Vzz holds 0.72 electrons, and the two across it 0.76 each on average. These counts move charge from anions to cations, so they compare only between sites with like neighbours, and to about 0.03 electron. In our tests an imbalance of under 0.2 electron followed the gradient poorly.", "At Ba1, Ba2 and Y, a coarser mesh of k-points may change the gradient by up to a quarter, or by 0.04 × 10²¹ V/m² where it is small.", "The remaining notes are on the crystal's structure and ground state.", "The magnetic order is undecided, since the lowest states are too close to rank with confidence. Only some starts reach its moments, and DFT often gives such a metal moments that the real one lacks, so this one's may not be real."]}, "run_times": {"this_property": ["r²SCAN single point with electric field gradients (16 atoms, 400 k-points, spin-polarised): 2.8 min on 16 vCPUs (Intel Xeon).", "r²SCAN single point with electric field gradients on a coarser k-mesh as a check (16 atoms, 144 k-points, spin-polarised): 3.9 min on 4 vCPUs (Intel Xeon).", "r²SCAN single point, 2 runs (16 atoms, 144 k-points, spin-polarised): 84 s to 1.7 min each on 16 vCPUs (AMD EPYC).", "Together these used 1.8 vCPU-hours."]}}